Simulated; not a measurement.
{"formula": "La3Pt2", "space_group": "R-3m", "property": "optical response and colour of a metal", "method": {"name": "r²SCAN+rVV10", "program": "dft", "known_error": "In our tests on 21 metals, its reflectance near 633 nm missed the measured one by 4 percentage points in the median, but by 19 to 28 in copper, TiN and AuAl₂, and in an earlier test by 38 in VN."}, "notes": ["The spectrum is that of independent particles, without local fields or spin–orbit coupling. The free electrons' damping isn't calculated, but taken as 0.1 eV. The transitions between bands are smeared by 0.1 eV, and their lifetimes, which would smooth peaks and dips, are left out.", "A reflectance is a flat surface's at normal incidence, and the colour is that of its mirror reflection in daylight. They and ε are means over polarisations. The film is free-standing and has that mean ε, and the sunlight is AM1.5G. The sphere is far smaller than the wavelength, and a value for a range is a mean over photon energy. The dip is the lowest clear local minimum from 390 to 750 nm, and its place is only rough.", "These are the figures of the magnetic order that is given, and can change much with that order. The plasma energy and colour can be far off if the moments are false. Local fields would change ε most for light polarised perpendicular to its layers. r²SCAN+rVV10 misplaces the f levels of La, so the transitions from or to them are unreliable.", "The lowest plasmon is taken as the first energy at which ε₁ rises through zero with an ε₂ under 2, or under 5 if that zero is sharp. The strongest peak of energy loss can lie far higher."], "caution": "The crystal's structure or ground state is in some doubt; see the notes after the results.", "structure": {"cell": {"a": 4.235, "c": 30.408}, "sites": [["La", "3a", 0, 0, 0], ["La", "6c", 0, 0, 0.2242], ["Pt", "6c", 0, 0, 0.3916]], "relaxed_in": "r²SCAN+rVV10", "starting_structure": "a calculated one from the Alexandria database"}, "values": {"unscreened_plasma_energy_of_free_electrons_eV": 3.32, "least_unscreened_plasma_energy_over_polarisations_eV": 2.84, "polarisation_of_plasmon_and_onset": "across c", "lowest_plasmon_eV": 2.95, "interband_onset_eV": null, "width_of_clear_window_above_plasmon_eV": 0.0, "reflectance_percent": {"450 nm": 44, "550 nm": 59, "633 nm": 64, "650 nm": 64}, "permittivity_at_633_nm": {"ε1": -9.0, "ε2": 14}, "dip_in_reflectance": {"wavelength_nm": 400, "reflectance_percent": 17}, "interband_ε2": {"0.5 eV": 47, "0.75 eV": 47, "1 eV": 41, "1.25 eV": 34, "1.5 eV": 27, "2 eV": 13, "3 eV": 3.3, "5 eV": 5.9}, "plasmonic_quality_−ε1/ε2_at_633_nm": 0.66, "colour_CIELAB": {"L*": 82, "a*": -5, "b*": 16, "C*": 17}, "sunlight_absorbed_by_an_opaque_piece_percent": 40, "daylight_through_a_10_nm_film_percent": 36, "width_of_hyperbolic_range_eV": 0.0, "absorption_of_a_small_sphere_in_water_um2_per_um3": {"400 to 700 nm": 31, "700 to 1350 nm": 4.9}, "mean_interband_ε2_from_800_to_2500_nm": 39}, "ground_state": {"method": "r²SCAN+rVV10", "program": "dft", "energy_above_hull_meV_per_atom": 93, "magnetic_order": "ferromagnetic", "kind_of_order_is_decided_in_this_method": false}, "notes_on_the_results": {"notes": ["The free electrons' plasma energy is 3.32 eV (3.5 across c and 2.8 along c). The plasmon is given for light polarised across c, where the crystal conducts best. That polarisation's ε₁ first rises through zero at 0.64 eV, but with an ε₂ of 48 that is too damped to count as a plasmon. The lowest zero that is sharp, or has little loss, is the plasmon at 2.95 eV. By axis, the lowest plasmons are: 2.95 eV (a zero at 0.64 eV is too damped) across c and 2.98 eV along c.", "Up to 8 eV, the mean ε₂ of the transitions between bands has local peaks of 15 at 4.2 eV and 4.2 at 7.6 eV. For light polarised across c, the ε₂ of the transitions between bands is already over 1 at 0.3 eV, the lowest energy that is looked at, so no onset is given. It is over 1 at the plasmon, so no clear window, in which it would stay under 1, opens there.", "At 633 nm, depending on the polarisation, it reflects 67% across c and 58% along c, a contrast of 9 points.", "Between 0.5 and 5 eV, a small sphere of it in water absorbs with its most prominent peak at 2.85 eV, where its cross-section for each volume is 57 μm² per μm³ and ε is −1.3 + 4.1i for the polarisation that absorbs most. By 5 eV that cross-section has risen further, to 90. The sphere's plasmon needs ε₁ near −3.5 and a small ε₂.", "From 0.64 eV to 0.98 eV, ε₁ is negative for one polarisation and positive for another, and that is the widest of several such stretches. But to count as hyperbolic it has to be larger in size than ε₂ in both, and no such range is 0.05 eV wide. Within that stretch it comes nearest at 0.78 eV, where ε is 3.0 + 47i across c and −9.3 + 53i along c.", "The remaining notes are on the crystal's structure and ground state.", "Another structure of this formula, one from the Materials Project in space group R-3, lies 86 meV per atom below the crystal.", "The magnetic order is undecided, since a rougher run with opposed spins, which are slight within the atomic spheres, ended near or below parallel spins and wasn't followed up. DFT often gives a metal weak moments that the real one lacks, so this one's may not be real."]}, "run_times": {"this_property": ["r²SCAN+rVV10 single point with independent-particle optics (5 atoms, 722 k-points, 361-point k-mesh for the optics, 125 bands, k·p interpolation between the k-points, spin-polarised): 93 s on 16 vCPUs (Intel Xeon)."]}}